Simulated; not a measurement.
{"formula": "La2O3", "space_group": "P-3m1", "property": "spin–orbit splittings at the band edges", "method": {"name": "r²SCAN with spin–orbit coupling", "program": "dft", "known_error": "In our tests on 11 semiconductors with no atom heavier than tellurium, r²SCAN's split-off energies were typically 5% under the measured ones (in Carrier and Wei, arXiv:cond-mat/0403409), while its gaps are usually too narrow, and its spin splittings have had only one test against measurement (Sakano et al., arXiv:1205.3005)."}, "notes": ["The bands, and so the gap, were made self-consistent with spin–orbit coupling, with no atom moved.", "The crystal has an inversion, which with time reversal keeps every level twofold, so no band's spins are split.", "The remaining notes are on the crystal's structure and ground state.", "The gap in r²SCAN is typically 20 to 30% too narrow, by our tests."], "caution": "The crystal's structure or ground state is in some doubt; see the notes after the results.", "values": {"r²SCAN_gap_without_the_coupling_eV": 4.23, "r²SCAN_gap_with_the_coupling_eV": 4.21, "valence_top_at": "L", "conduction_bottom_at": "K", "valence_spin_splitting_meV": 0, "valence_spin_splitting_coefficient_α_eV_Å": 0, "conduction_spin_splitting_meV": 0, "conduction_spin_splitting_coefficient_α_eV_Å": 0}, "measured": ["The measured band gap is 5.5 eV, at an unstated temperature, by optical measurements, taken here to be of the form with space group P-3m1 (quoted by Gillen et al., arXiv:1208.0503, 2012).", "A measured gap includes the effects of vibrations and of spin–orbit coupling, which usually narrow it, and an optical one is lower again by the exciton's binding. Where the gap is indirect, a value that isn't said to be direct or indirect may be the lowest direct gap.", "Measured: band gap 6.0 eV (approximate).", "Measured: band gap 5.4 eV (single crystal, optical absorption edge).", "Measured: band gap 6.0 eV."], "structure": {"cell": {"a": 3.935, "c": 6.126}, "sites": [["La", "2d", "1/3", "2/3", 0.2461], ["O", "1a", 0, 0, 0], ["O", "2d", "1/3", "2/3", 0.6461]], "relaxed_in": "r²SCAN", "starting_structure": "a calculated one from the Alexandria database"}, "ground_state": {"method": "r²SCAN", "program": "dft", "energy_above_hull_meV_per_atom": 0, "magnetic_order": "none"}, "notes_on_the_results": {"notes": ["Without the coupling, neither edge is a threefold level that lies clear of the other bands, so no split-off energy is given.", "The remaining notes are on the crystal's structure and ground state.", "The crystal's relaxation moved far from the starting structure.", "The crystal's relaxation began in space group C2/m with 15 atoms in the primitive cell, and ended within 0.03 Å of the higher symmetry of space group P-3m1."]}, "run_times": {"this_property": ["r²SCAN+SOC single point with band energies (5 atoms, 144 k-points, with a search for the band edges over many further k-points): 6 s on 16 vCPUs (AMD EPYC)."]}}